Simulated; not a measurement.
{"formula": "YRh2Bi", "space_group": "P4/mmm", "property": "magnetic ground state among collinear orders", "method": {"name": "r²SCAN", "program": "dft", "known_error": "On metals with no moment on V to Ni or in an f shell in our tests, it told rightly whether a magnet has a net moment or is an antiferromagnet in 4 of 7, gave moments to 7 of 18 that have no magnetic order, and made weak magnets' moments several times too large. Its competing phases and elements may have used any of our builds. Put on one zero, their energies agreed within 0.13 meV per atom in nine of ten, but about one magnetic run in fifty ended in another state."}, "notes": ["The moments are spins alone, and a site's is that within a sphere whose radius is about 0.4 of its atom's shortest bond.", "The values with spin–orbit coupling rest on a further run, with no atom moved and the spins started along c. All the others leave it out."], "caution": "Some of these results are doubtful; see the notes after them.", "structure": {"cell": {"a": 4.561, "c": 3.711}, "sites": [["Y", "1a", 0, 0, 0], ["Rh", "2e", 0, 0.5, 0.5], ["Bi", "1c", 0.5, 0.5, 0]], "relaxed_in": "r²SCAN", "starting_structure": "a calculated one from the Alexandria database"}, "values": {"magnetic_order": "ferromagnetic", "kind_of_order_is_decided_in_this_method": false, "net_moment_μB_per_formula_unit": 0.49, "magnetisation_T": 0.074, "site_moments_μB": {"Rh": 0.26, "Bi": 0.03}, "spin_polarisation_at_fermi_level_percent": -2, "with_spin_orbit": {"sizes_of_spin_moments_μB": {"Rh": 0.19}, "net_spin_moment_μB_per_formula_unit": 0.36}, "without_it_on_the_same_k_points": {"sizes_of_spin_moments_μB": {"Rh": 0.26}, "net_spin_moment_μB_per_formula_unit": 0.48}, "list_of_orders": [{"order": "parallel spins", "energy_meV_per_magnetic_atom": 0}, {"order": "no moments", "energy_meV_per_magnetic_atom": 3.0}]}, "ground_state": {"method": "r²SCAN", "program": "dft", "energy_above_hull_meV_per_atom": 104}, "notes_on_the_results": {"notes": ["By their coarse meshes of k-points, the list's energies can be several meV off.", "The polarisation is averaged over about 0.1 eV, and is negative since it favours the minority spin.", "The magnetic order is undecided, since the lowest states are too close to rank with confidence. One of them has no moments, and the values are for another. DFT often gives a metal weak moments that the real one lacks, so this one's may not be real.", "This is the lowest state found from seven collinear starts. The list's distances and energies, per Rh, are from rougher runs with fewer k-points, on the structure relaxed from parallel spins. With the two compared states relaxed and with the full k-points, the best other state lies 3.1 meV per Rh higher."]}}